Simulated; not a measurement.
{"formula": "CdS", "space_group": "P6_3mc", "property": "the elastic constants, and the bulk, shear and Young's moduli", "method": {"name": "small strains, starting from the crystal as relaxed in PBEsol", "program": "our DFT code", "run_in": "PBEsol", "as_run": ["Our DFT code strained the relaxed crystal, in PBEsol."], "in_general": "The cell is strained slightly along each independent direction, its atoms are relaxed, and the elastic constants are read from the stresses, in the ground state's own method and magnetic order. The moduli are Hill's means for a dense polycrystal at 0 K. They say how a perfect crystal gives at first, and nothing of when it yields or breaks. Our DFT code, VASP or ABINIT gives the forces and stresses, and our own scripts fit the constants to them. Outside our DFT code they also relax the atoms, and they correct VASP's stress for its cutoff."}, "notes": ["Our DFT code strained the relaxed crystal, in PBEsol."], "structure": {"cell": {"a": 4.126, "c": 6.704}, "sites": [["Cd", "2b", "1/3", "2/3", 0], ["S", "2b", "1/3", "2/3", 0.3771]], "relaxed_in": "PBEsol", "starting_structure": "a measured one from the Crystallography Open Database"}, "values": {"bulk_modulus_in_GPa": 61, "shear_modulus_in_GPa": 17, "Young's_modulus_in_GPa": 48}, "notes_on_the_results": {"notes": ["Elastic constants in GPa (atoms relaxed under strains of about 1%, x along a and y in the plane of a and b): C₁₁ = 85.8, C₁₂ = 52.5, C₁₃ = 45.0, C₃₃ = 94.4, C₄₄ = 15.1.", "A polycrystal, by Hill's mean: bulk modulus 61.2 GPa, shear modulus 17.3 GPa, Young's modulus 47.5 GPa, Poisson's ratio 0.37."]}, "run_times": {"this_calculation": ["Our DFT code, PBEsol relaxation in a fixed cell for the elastic constants, 5 runs (4 atoms, 245 k-points, 3 steps): 5 to 12 s each on 4 vCPUs (Intel Xeon), summing to 40 s."]}}